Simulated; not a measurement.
{"formula": "ScTi4Se8", "space_group": "C2", "property": "band gap", "method": {"name": "HSE06, without phonons or spin–orbit coupling", "program": "dft", "known_error": "In our tests on 44 magnetic insulators of 3d metals, HSE06 missed the measured gap, mostly an edge of absorption, by 0.7 eV on average, and was usually too wide."}, "notes": ["Whether the gap is direct is judged in the zone of the magnetic cell, which is twice as large as the crystal's primitive cell and folds its bands.", "HSE06 can hold up moments and open a false gap in a compound that is really a metal, as many with one d electron or a mixed valence are.", "The remaining notes are on the crystal's structure and ground state.", "r²SCAN can give a metal moments that are too large, or that the real one lacks, and can choose the wrong order."], "caution": "The crystal's structure or ground state is in some doubt; see the notes after the results.", "structure": {"cell": {"a": 12.552, "b": 7.274, "c": 7.594, "beta": 123.68}, "sites": [["Sc", "2a", 0, 0, 0], ["Ti", "2b", 0, 0.5081, 0.5], ["Ti", "2b", 0, 0.9633, 0.5], ["Ti", "4c", 0.2457, 0.7186, 0.5008], ["Se", "4c", 0.0023, 0.7286, 0.7574], ["Se", "4c", 0.0043, 0.2319, 0.2714], ["Se", "4c", 0.2454, 0.9739, 0.7328], ["Se", "4c", 0.2456, 0.4749, 0.7431]], "relaxed_in": "r²SCAN", "starting_structure": "a calculated one from the Alexandria database"}, "values": {"band_gap_eV": 0.76, "gap_type": "direct", "least_direct_gap_eV": 0.76, "sizes_of_the_largest_moments_within_atomic_spheres_μB": {"Ti": 0.77}}, "ground_state": {"method": "r²SCAN", "program": "dft", "energy_above_hull_meV_per_atom": 17, "band_gap_eV": 0.0, "magnetic_order": "antiferromagnetic"}, "notes_on_the_results": {"notes": ["The structure was relaxed as a metal's, since r²SCAN leaves it no gap.", "The remaining notes are on the crystal's structure and ground state.", "The crystal's relaxation began in space group R-3m with 13 atoms in the primitive cell, and didn't keep that symmetry.", "Against the structure on which the magnetic orders were first compared, the lowest one's relaxation shifts atoms by up to 0.21 Å.", "The ground state's bands, in r²SCAN, touch or overlap only slightly, and that functional can close a real gap."]}, "run_times": {"this_property": ["HSE06 single point with band energies, 3 runs (26 atoms, 24 k-points, bands at 5 k-points, spin-polarised): 2.7 to 3.2 min each on 32 vCPUs (AMD EPYC), summing to 8.9 min.", "PBEsol+U single point, 6 runs (26 atoms, 4 k-points, spin-polarised): 17 to 19 s each on 4 vCPUs (AMD EPYC), summing to 1.8 min.", "PBEsol+U search for the lowest filling of the orbitals (26 atoms, 4 k-points, spin-polarised, light settings): 13 min on 4 vCPUs (AMD EPYC).", "Together these used 5.7 vCPU-hours."]}}